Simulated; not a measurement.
{"material": "amorphous Ge₂₀Sb₁₄Se₆₆", "nominal_atomic_percent": {"Ge": 20.0, "Sb": 14.0, "Se": 66.0}, "how_its_cells_were_made": "A learned potential (a NEP) cooled 6 melts of about 100 atoms (starting temperature 1200 K) at 0.7 K/ps, under 0.3 GPa, and another, PET-MAD, annealed them. VASP, in r²SCAN+rVV10 without spin, then relaxed each glass's atoms and volume at 0 K. The melts were cooled under a load, which was chosen to bring six trial glasses near their measured densities. So fast a quench leaves more disorder than a real glass has, and the composition may really crystallise or unmix.", "cell": "Number 3 of 6. One cell's values scatter about the glass's.", "atoms_in_the_cell": {"Ge": 20, "Sb": 14, "Se": 66}, "structure": {"method": "A learned potential's quench, last relaxed in r²SCAN+rVV10 by our DFT code.", "cubic_cell_side_angstrom": 14.542, "positions_angstrom": {"Ge": [[13.9, 8.2, 13.79], [10.68, 10.12, 5.14], [10.83, 12.42, 9.63], [7.9, 1.02, 12.97], [11.82, 0.87, 3.22], [9.1, 13.41, 4.8], [1.35, 5.29, 0.46], [5.73, 13.14, 3.52], [3.69, 10.05, 10.25], [2.89, 6.27, 5.96], [11.64, 7.17, 10.92], [7.36, 14.19, 10.19], [10.14, 3.4, 5.27], [2.11, 2.85, 10.1], [0.16, 14.41, 2.66], [2.09, 9.85, 7.15], [8.84, 5.12, 2.46], [5.56, 5.38, 7.35], [4.79, 2.01, 8.84], [12.28, 9.91, 1.98]], "Sb": [[3.04, 14.49, 5.06], [4.92, 9.82, 14.54], [0.07, 6.05, 3.46], [14.44, 11.28, 9.99], [7.21, 8.55, 2.47], [8.75, 5.54, 9.92], [8.68, 6.71, 5.54], [4.84, 0.94, 0.96], [11.81, 0.2, 12.37], [4.92, 7.24, 11.58], [14.47, 12.08, 14.11], [13.13, 4.01, 9.39], [1.55, 1.68, 13.81], [9.31, 6.22, 13.66]], "Se": [[2.54, 8.14, 10.98], [11.34, 5.22, 12.21], [7.52, 9.71, 0.17], [7.08, 13.41, 12.43], [2.13, 6.85, 2.04], [4.5, 7.28, 14.13], [5.11, 5.97, 5.08], [5.82, 9.71, 11.32], [10.96, 1.29, 10.16], [10.08, 4.29, 0.66], [12.73, 8.97, 5.26], [7.37, 11.8, 4.56], [11.91, 10.57, 8.77], [13.34, 14.2, 4.58], [9.13, 9.05, 6.55], [4.74, 9.3, 2.57], [5.46, 0.77, 4.49], [12.08, 11.53, 0.29], [0.97, 4.9, 9.93], [12.25, 14.29, 8.9], [2.55, 12.02, 10.69], [3.54, 0.11, 13.41], [8.21, 0.59, 6.15], [11.85, 3.23, 3.62], [6.18, 13.26, 1.21], [2.01, 8.39, 5.26], [4.34, 3.12, 10.9], [6.41, 3.15, 7.52], [2.0, 1.3, 3.02], [10.1, 10.34, 2.83], [9.46, 7.98, 10.5], [12.65, 9.06, 11.96], [13.86, 10.36, 3.7], [12.48, 7.69, 1.09], [0.46, 9.13, 8.69], [14.29, 4.12, 1.72], [8.07, 3.52, 4.07], [1.04, 12.34, 1.88], [0.42, 6.24, 13.04], [13.1, 0.81, 1.18], [10.81, 12.32, 6.04], [10.88, 12.35, 11.98], [0.29, 13.03, 8.03], [2.98, 3.87, 13.95], [1.34, 4.63, 5.29], [7.04, 6.9, 8.41], [9.75, 14.37, 2.71], [7.9, 1.93, 10.75], [12.67, 6.58, 8.88], [1.03, 11.81, 6.18], [10.48, 5.24, 6.72], [10.04, 1.1, 13.98], [6.93, 6.09, 1.44], [4.3, 9.97, 7.91], [6.69, 2.41, 14.43], [3.44, 5.91, 8.25], [5.34, 14.25, 8.93], [10.34, 1.49, 6.66], [10.25, 6.73, 3.44], [13.37, 2.9, 7.22], [7.47, 5.07, 12.17], [2.59, 1.96, 7.94], [0.71, 1.38, 11.33], [1.1, 9.78, 14.09], [8.62, 12.72, 8.81], [3.67, 12.16, 4.14]]}}, "density": {"method": "The volume that VASP's r²SCAN+rVV10 gave after the learned potential's quench.", "known_error": "It was about 4% under the measured density in 32 chalcogenide glasses and films.", "g_per_cm3": 4.52}, "thermal_conductivity": {"method": "Calculated by the harmonic theory of Allen and Feldman, in r²SCAN+rVV10 without spin, by our plane-wave PAW DFT code. That relaxed the cell's atoms again at its volume, to 0.003 eV/Å, and found its force constants by perturbation theory, at 300 eV and Γ. They were interpolated to 4×4×4 wavevectors. The long-ranged forces of the Born charges are left out in this cell, where the filled and empty levels at that k-point, which may be a defect's, lie within 0.5 eV, and the levels there are smeared by 0.05 eV. A mode's diffusivity sums its couplings to the others by the heat flux, and we gave that sum's delta function a Gaussian's standard deviation of 0.38 meV, which is four spacings of the lower half of the modes. The modes have Bose–Einstein statistics, and the structure is frozen at every temperature. Anharmonicity, the long free paths of sound waves, any electrons' heat and a film's interfaces are left out.", "known_error": "It usually reads low, and it failed its check on changes. For about 35 chalcogenide glasses and films at room temperature, it gave a median of about 0.75 of the measured value, and 0.6 to 1.15 for eight in ten. Most bulk selenides read about 0.7, as did Ge₂Sb₂Te₅, the best-measured film, while one laboratory's films and two Te-rich glasses mostly read high. It followed the changes among bulk Ge–Ga–Se glasses, but among like tellurides it did worse than assuming none. Other temperatures are unchecked, and many such glasses soften or crystallise below 600 K.", "at_300_k_w_per_m_k": 0.144, "along_x_y_and_z_at_300_k_w_per_m_k": [0.153, 0.131, 0.147], "by_temperature_w_per_m_k": {"100 K": 0.131, "150 K": 0.138, "200 K": 0.141, "250 K": 0.143, "300 K": 0.144, "400 K": 0.145, "500 K": 0.145, "600 K": 0.146}}, "run_times": ["r²SCAN+rVV10 relaxation, perturbation theory and Allen–Feldman sums in our DFT code (100 atoms): 1,064 s on 16 vCPUs (AMD EPYC)."]}